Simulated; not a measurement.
{"formula": "Gd0.125Ca0.875TiO3", "space_group": "Pnma", "property": "random alloy", "of": {"alloy": "Gd1-xCaxTiO3", "x": 0.875}, "method": {"name": "r²SCAN+U (U = 1.4 eV on Ti) on a special quasirandom cell of 80 atoms, at 0 K and without the entropy of mixing", "program": "The DFT code, and icet 4.0 for the arrangement", "known_error": "We have no test on such alloys, and in our tests on eight alloys of two metals, the mixing energy missed the measured or fitted one by 17 meV per atom on average, and by 48 in Cu–Au."}, "notes": ["In our tests two codes' mixing energies differed by up to 1.3 meV per atom, which here would be 0.06 eV in the interaction parameter.", "r²SCAN+U can choose the wrong magnetic order for an end member, or give one to a crystal that really has none.", "The cell holds only 2 Gd atoms, so it is a rough stand-in for a random alloy.", "The distances are means over each shared site's 8 nearest atoms."], "caution": "Some of these results are doubtful; see the notes after them.", "values": {"mixing_energy_meV_per_atom": -3.9, "interaction_parameter_eV_per_shared_site": -0.18, "formation_energy_eV_per_atom": -3.47, "net_spin_moment_μB_per_atom": 0.15, "mean_sizes_of_spin_moments_in_atomic_spheres_μB": {"Gd": 6.86, "Ti": 0.1}, "density_g_per_cm3": 4.45, "volume_Å3_per_atom": 11.24, "volume_above_vegards_law_percent": -0.2, "mean_nearest_neighbour_distances_Å": {"Gd–O": 2.46, "Ca–O": 2.5}}, "structure": {"cell": {"a": 5.474, "b": 7.649, "c": 5.368}, "sites": [[{"Gd": 0.125, "Ca": 0.875}, "4c", 0.0451, 0.25, 0.4909], ["Ti", "4a", 0, 0, 0], ["O", "4c", 0.4789, 0.25, 0.5795], ["O", "8d", 0.2078, 0.5417, 0.7067]], "relaxed_in": "r²SCAN+U", "starting_structure": "one between the relaxed GdTiO3 and CaTiO3, both begun in the structure of GdTiO3, which is a calculated one from the Materials Project"}, "ground_state": {"method": "r²SCAN+U", "program": "dft", "energy_above_hull_meV_per_atom": 0}, "notes_on_the_results": {"notes": ["The cell has no gap in r²SCAN+U, so HSE06 wasn't run.", "The mixing energy takes the end members on the cell's own k-points, and would be −3.9 meV per atom with them on their usual meshes. In our tests on small cells of metals, the k-points left errors of up to 4 meV per atom in the mixing energy.", "The cell's spins were started in the ferrimagnetic order that was found for GdTiO3, with its ions' orbitals filled as in the end members. No other start was tried, so a lower state may exist, and a real alloy's spins may be disordered. The mixing energy is taken from each end member's own lowest state, which for CaTiO3 has no moments.", "The cell comes out as a metal with its U, which suits insulators: a U favours moments, and an order of charges or orbitals that would open a gap can be missed.", "The structure is the supercell's average, in GdTiO3's symmetry, and the atoms lie up to 0.07 Å from its sites. A learned potential took the relaxation's first steps, and DFT finished it.", "The formation energy is relative to fcc Ca, ferromagnetic hcp Gd, Ti's fitted energy and O₂'s fitted energy."]}, "run_times": {"this_property": ["r²SCAN+U single point, 27 runs (20 atoms, spin-polarised): from 12 s (24 k-points, light settings) to 42 s (180 k-points) on 4 vCPUs, summing to 11 min.", "r²SCAN+U single point, 18 runs (spin-polarised): from 9 s to 32 s (both of those: 20 atoms, 36 k-points, light settings) on 16 vCPUs, summing to 5.0 min.", "r²SCAN+U search for the lowest filling of the orbitals, 2 runs (20 atoms, 18 k-points, spin-polarised, light settings): 18 s to 3.8 min each on 4 vCPUs.", "r²SCAN+U relaxation, 2 runs (20 atoms, spin-polarised): 14 s (36 k-points, 6 steps) and 60 s (90 k-points, 8 steps) on 16 vCPUs.", "r²SCAN+U single point with band energies, 3 runs (20 atoms, 180 k-points, spin-polarised): from 13 s (bands at 10 k-points) to 26 s (bands at 73 k-points) on 16 vCPUs (AMD EPYC), summing to 56 s.", "The learned potential PET-MAD, first guess at the structure, which DFT may not use (20 atoms): 15 s on 4 vCPUs (AMD EPYC).", "r²SCAN+U single point, 3 runs (20 atoms): from 19 s (36 k-points, spin-polarised) to 24 s (200 k-points) on 4 vCPUs (AMD EPYC), summing to 63 s.", "r²SCAN+U single point, 4 runs: from 16 s (20 atoms, 500 k-points) to 11 min (80 atoms, 5×5×5 k-mesh, spin-polarised) on 16 vCPUs (AMD EPYC), summing to 18 min.", "r²SCAN+U relaxation, 2 runs (20 atoms, 36 k-points, 5 steps): 16 to 20 s each on 4 vCPUs (AMD EPYC).", "r²SCAN+U relaxation (80 atoms, 3×3×3 k-mesh, spin-polarised, 5 steps): 6.5 min on 16 vCPUs (AMD EPYC).", "r²SCAN+U single point with band energies, 2 runs (20 atoms, 200 k-points): 12 s (bands at 36 k-points) and 19 s (bands at 72 k-points) on 16 vCPUs (AMD EPYC).", "The learned potential PET-OMat, relaxations of the shaken end members, with the choice of their supercell (80 atoms): 54 s on 4 vCPUs (AMD EPYC).", "icet and the learned potential PET-OMat, search for a special quasirandom structure, and its relaxation to start DFT from (80 atoms): 35 s on 4 vCPUs (AMD EPYC).", "Together these used 9.8 vCPU-hours.", "Its runs, timed or not, include those on its pure end members."]}}